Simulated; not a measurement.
{"step": "CH3N(C)CH* → CH3NCH* + C*", "face": "Rh(111)", "about": "Part of a network of reactions for the thermal atomic layer deposition of Rh on itself. The slab was cut from the crystal at rev-vdW-DF2's lattice (a = 3.811 Å), and is 6.6 Å thick, with its lowest 50% of atoms held. In rev-vdW-DF2's tests of this slab with Cl, CO and an adatom, a finer k-mesh than the energies' moved an energy of adsorption by up to 0.01 eV (0.6%), a wider cell (where the site was the same) by 0.04 eV (2.1%), and more held layers by 0.06 eV (3.0%), where the percentages are of those energies' mean size. The clean slab has no moment in rev-vdW-DF2, but r²SCAN+rVV10 has a magnetic state that is 3 meV an atom lower, which isn't used.", "method": "Plane-wave PAW DFT in our DFT code. rev-vdW-DF2 made the structures and vibrations, from starts that learned potentials proposed, and r²SCAN+rVV10, optB88-vdW and RPBE are single points on those structures. optB88-vdW is close kin to rev-vdW-DF2, so their agreement shows little, and RPBE has no dispersion, so it binds large fragments too weakly. A star marks what is adsorbed. Each fragment is alone in its cell on a clean face, where a film that grows is crowded and rough. Energies are electronic, with no zero-point energy unless they say so. The slab is Rh64, with its lowest 32 atoms held, in a cell of 1.01 nm² by 25 Å, with a dipole correction. Its k-mesh is 2×2 shifted for structures and 3×3 shifted for energies, which are extrapolated from a Gaussian smearing of 0.2 eV. Each energy had a search for lower electronic states. rev-vdW-DF2's also tested for a magnet, and the other methods have spin only where it found one. Wavenumbers are with the slab held still, so by the reduced mass the stretch of a bond to one of its atoms is too low, by up to about half where that atom is much the lighter. Reactants and products are each at their lowest found, and apart, from runs that aren't among those timed here. Atoms count as bonded within 1.22 times the sum of their covalent radii plus 0.1 Å, and hollows of different stacking aren't told apart.", "search": "The learned potential PET-MAD began 18 scans and 40 guesses with the bonds half made, and refined the lowest, which it also tried at 24 other places. Another learned potential climbed from 32 copies of the lowest tops. DFT tried 4 of the lowest paths, and a lower one may exist. Moves between sites and conformers are taken to be faster than the step. One calculator jumped between all these structures, which is the likely cause of any warning on its trajectory's energy.", "known_errors": ["Against 15 barriers of small molecules on Ru, Rh, Ir and NiAl, derived from measurements (three are those of functionals that match molecular beams, one of them RPBE), the mean absolute error was 0.41 eV (46% of the mean size) in rev-vdW-DF2, 0.50 (55%) in r²SCAN+rVV10, 0.35 (39%) in optB88-vdW and 0.16 (18%) in RPBE. On average rev-vdW-DF2 put the 7 from the gas 0.56 eV (77%) too low, the 5 splittings on the surface 0.29 eV (31%) too low and the 3 recombinations 0.28 eV (22%) too high. In rev-vdW-DF2, 29 differences between them of over 0.2 eV (0.87 on average) were 58% off, and 86% had the right sign. So rev-vdW-DF2 missed our pass mark (0.2 eV and 25%, with differences under 50% off and 85% right in sign). RPBE met it. Trends between faces are barely tested. No measured case had a halogen, a precursor or a large ligand, or was on Mo or a silicide.", "A random 162 steps were searched again on PET-MAD alone, about three times as hard and from another seed. In rev-vdW-DF2 its top was over 0.1 eV lower (about 14% of a typical barrier) in 24, and that much higher in 11. Only 10 of the lower ones were converged saddles that lead to the products, and those were at most 0.5 eV lower.", "As a test of the program alone, VASP made r²SCAN+rVV10 single points on the same structures for 1099 steps of smaller fragments without spin. Its barriers differed from our DFT code's by a mean 0.004 eV (0.6% of their mean size), and by at most 0.03."], "outcome": "The top is a saddle that was converged on DFT's forces, with a negative curvature along its mode. DFT relaxations from its two sides gave the structures before and after it. Those could stop at 0.05 eV/Å, so either may be a shelf and no true minimum.", "top_above_the_reactants_eV": {"rev-vdW-DF2": 0.75, "r²SCAN+rVV10": 0.73, "optB88-vdW": 0.81, "RPBE": 0.97, "range": "0.24 eV, 29% of their mean size (0.08 eV without RPBE)"}, "reaction_energy_eV": {"rev-vdW-DF2": -0.52, "r²SCAN+rVV10": -0.73, "optB88-vdW": -0.45, "RPBE": -0.26, "range": "0.47 eV, 96% of their mean size (0.28 eV without RPBE)", "signs": "agree"}, "rates": {"about": "By transition-state theory, at kT/h over the highest in free energy of the top and the two sides, with no tunnelling, diffusion or count of equivalent paths. Where two fragments meet, a constant is per site, and is to be multiplied by both coverages. The adsorbate's atoms vibrate harmonically on a rigid slab, with imaginary modes and those under 50 cm⁻¹ raised to that, which understates the entropy of what is loosely bound.", "°C": [200, 300, 400], "forward": {"rev-vdW-DF2_zero_point_change_to_the_top_eV": -0.09, "rev-vdW-DF2_prefactor_over_the_top_at_300_°C_per_s": "3.4e+12", "log10_rate_constant_per_s": {"rev-vdW-DF2": [5.4, 6.7, 7.6], "r²SCAN+rVV10": [5.6, 6.9, 7.8], "optB88-vdW": [4.8, 6.2, 7.2], "RPBE": [3.1, 4.8, 6.0], "range": [2.5, 2.1, 1.8], "range_without_RPBE": [0.8, 0.7, 0.6]}}, "backward": {"rev-vdW-DF2_zero_point_change_to_the_top_eV": -0.05, "rev-vdW-DF2_prefactor_over_the_top_at_300_°C_per_s": "7.2e+12", "log10_rate_constant_per_s": {"rev-vdW-DF2": [-0.2, 2.1, 3.8], "r²SCAN+rVV10": [-2.3, 0.4, 2.3], "optB88-vdW": [-0.1, 2.2, 3.8], "RPBE": [0.2, 2.4, 4.0], "range": [2.5, 2.0, 1.7], "range_without_RPBE": [2.2, 1.8, 1.5]}}}, "in_rev-vdW-DF2": {"apart": {"CH3N(C)CH*": "C to 3 Rh; C to 1 Rh", "CH3NCH*": "C to 2 Rh; N to 2 Rh", "C*": "C to 3 Rh"}, "along_the_path": {"before": {"eV_against_the_top_on_the_structures_mesh": -0.71, "parting_C1–N2_Å": 1.38, "bonded": "C to 3 Rh; C to 2 Rh"}, "top": {"eV_against_the_top_on_the_structures_mesh": 0.0, "parting_C1–N2_Å": 1.9, "bonded": "C to 3 Rh; N to 1 Rh; C to 2 Rh"}, "after": {"eV_against_the_top_on_the_structures_mesh": -1.05, "parting_C1–N2_Å": 3.05, "bonded": "C to 3 Rh; N to 2 Rh; C to 2 Rh"}}, "at_the_top": {"bonds_to_the_slab_Å": {"C1–Rh(s)": [1.89, 1.95, 1.98], "N2–Rh(s)": [2.07], "C3–Rh(s)": [2.01, 2.25]}, "own_bonds_Å": {"N2–C3": 1.37, "C3–H4": 1.1, "N2–C5": 1.46, "C5–H6": 1.1, "C5–H7": 1.1, "C5–H8": 1.1}, "bader_charge_e": -0.47, "bader_charges_e": {"C1": -0.28, "N2": -0.95, "C3": 0.24, "H4": 0.07, "C5": 0.33, "H6": 0.05, "H7": 0.03, "H8": 0.03}, "work_function_eV": {"clean": 5.43, "with_it": 4.73}, "d_band_centre_of_the_bonded_atoms_when_clean_eV": -1.77, "largest_move_of_a_slab_atom_Å": 0.14, "wavenumbers_cm-1": "373i 117 168 178 214 279 386 398 482 572 598 659 897 1066 1076 1173 1213 1385 1417 1427 2916 2927 2982 3027", "structure_Å": "C1 0.00 0.00 1.12; N2 -1.63 -0.45 1.97; C3 -2.76 0.27 1.69; H4 -3.42 0.50 2.54; C5 -1.53 -1.35 3.11; H6 -0.51 -1.76 3.15; H7 -1.74 -0.80 4.04; H8 -2.25 -2.18 3.01; Rh(s) -1.31 -0.97 0.00; Rh(s) 0.06 1.57 0.07; Rh(s) 1.44 -0.88 0.14; Rh(s) -3.96 -0.84 0.14; Rh(s) -2.66 1.49 0.09"}}, "run_times": ["a search for a fragment's poses with the learned potential PET-MAD (72 atoms): 352 s on 16 vCPUs (AMD EPYC).", "a search for a step's saddles with the learned potential PET-MAD (72 atoms): 926 s on 16 vCPUs (AMD EPYC).", "rev-vdW-DF2 search for a saddle and its ends in our DFT code, with the learned potential PET-MAD choosing the steps, 2 runs (72 atoms): 474 to 6,186 s each on 16 vCPUs (AMD EPYC, Intel Xeon).", "rev-vdW-DF2 relaxation of a slab in our DFT code (64 atoms): 27 s on 16 vCPUs (AMD EPYC).", "rev-vdW-DF2 single point on a slab in our DFT code, with a search for lower electronic states, 3 runs (64 to 72 atoms): 18 to 311 s each on 16 vCPUs (AMD EPYC).", "r²SCAN+rVV10 single point on a slab in our DFT code, with a search for lower electronic states, 2 runs (64 to 72 atoms): 101 to 391 s each on 16 vCPUs (AMD EPYC, Intel Xeon).", "optB88-vdW single point on a slab in our DFT code, with a search for lower electronic states, 2 runs (64 to 72 atoms): 40 to 70 s each on 16 vCPUs (AMD EPYC).", "RPBE single point on a slab in our DFT code, with a search for lower electronic states, 2 runs (64 to 72 atoms): 29 to 43 s each on 16 vCPUs (AMD EPYC).", "searches for saddles and their ends with a learned potential, and not DFT (72 atoms): 27 s on one shared H100.", "rev-vdW-DF2 force constants of an adsorbate by finite differences in our DFT code, 2 runs (72 atoms): 343 to 721 s each on 16 vCPUs (AMD EPYC, Intel Xeon)."]}